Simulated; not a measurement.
{"formula": "CdInSbSe", "space_group": "R3m", "property": "electric field gradients and quadrupole couplings", "method": {"name": "r²SCAN+rVV10", "program": "dft", "known_error": "In our tests on 74 crystals, 83 quadrupole couplings of various elements lay typically 10% from the measured ones, and within 25% four times in five, though small ones can be far off."}, "notes": ["The gradients are for atoms at rest. Vzz is the tensor's principal value of largest size. A coupling is the size of eQVzz/h, for the isotope's tabulated quadrupole moment Q (Stone, IAEA, INDC(NDS)-0833, 2021).", "Spin–orbit coupling is left out, which can move the gradients at and beside In and Sb. In our tests it moved some heavy elements' by next to nothing, and Bi's in Bi₂Se₃ by over half.", "The remaining notes are on the crystal's structure and ground state.", "With spin–orbit coupling a gap in r²SCAN+rVV10 is usually too narrow, so it needn't be nearer the real one than the gap without."], "caution": "The crystal's structure or ground state is in some doubt; see the notes after the results.", "values": {"sites": {"Cd": {"Vzz_1e21_V_per_m2": -4.19, "asymmetry": 0.0}, "In": {"Vzz_1e21_V_per_m2": 8.42, "asymmetry": 0.0, "isotope": "115In", "quadrupole_coupling_size_MHz": 157, "highest_NQR_line_MHz": 26.2}, "Sb": {"Vzz_1e21_V_per_m2": -3.38, "asymmetry": 0.0, "Vzz_axis": "along c (towards a neighbouring Cd)", "isotope": "121Sb", "quadrupole_coupling_size_MHz": 44.3, "highest_NQR_line_MHz": 13.3}, "Se": {"Vzz_1e21_V_per_m2": 2.98, "asymmetry": 0.0}}}, "structure": {"cell": {"a": 4.493, "c": 21.742}, "sites": [["Cd", "3a", 0, 0, 0], ["In", "3a", 0, 0, 0.506], ["Sb", "3a", 0, 0, 0.1282], ["Se", "3a", 0, 0, 0.6278]], "relaxed_in": "r²SCAN+rVV10", "starting_structure": "a guess, made by putting other elements into a structure that a learned potential had relaxed, and scaling its cell"}, "ground_state": {"method": "r²SCAN+rVV10", "program": "dft", "energy_above_hull_meV_per_atom": 35, "magnetic_order": "none"}, "notes_on_the_results": {"notes": ["By Löwdin's projections, Sb's p orbital along the axis of Vzz holds 1.40 electrons, and the two across it 1.19 each on average. These counts move charge from anions to cations, so they compare only between sites with like neighbours, and to about 0.03 electron. In our tests such counts followed large changes of a gradient, but not always those of about 10%.", "The remaining notes are on the crystal's structure and ground state.", "In r²SCAN+rVV10, a gap as narrow as this crystal's is often half the real one, or less."]}, "run_times": {"this_property": ["r²SCAN+rVV10 single point with electric field gradients (4 atoms, 338 k-points): 13 s on 4 vCPUs (AMD EPYC).", "r²SCAN+rVV10 single point (4 atoms, 338 k-points): 16 s on 4 vCPUs (AMD EPYC).", "Together these used 1.9 vCPU-minutes."]}}